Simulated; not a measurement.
{"formula": "BaCuTeF", "space_group": "P4/nmm", "property": "elastic stiffness", "method": {"name": "r²SCAN, from the stresses under small strains with the atoms relaxed, at 0 K", "program": "dft", "known_error": "In our tests of r²SCAN on semiconductors and insulators without moments, the bulk modulus was typically 6% from the measured one (167 crystals), and the shear modulus 4%, mostly too high (57)."}, "notes": ["The values leave out spin–orbit coupling.", "The remaining notes are on the crystal's structure and ground state.", "r²SCAN puts Cu's and Ag's filled d levels too high, so such a compound's gap is typically 0.6 to 1.1 eV too narrow, and can close.", "With spin–orbit coupling a gap in r²SCAN is usually too narrow, so it needn't be nearer the real one than the gap without."], "caution": "Some of these results are doubtful; see the notes after them.", "structure": {"origin_choice": 2, "cell": {"a": 4.422, "c": 9.415}, "sites": [["Ba", "2c", 0.25, 0.25, 0.3433], ["Cu", "2a", 0.75, 0.25, 0], ["Te", "2c", 0.25, 0.25, 0.8401], ["F", "2b", 0.75, 0.25, 0.5]], "relaxed_in": "r²SCAN", "starting_structure": "a calculated one from the Materials Project"}, "values": {"bulk_modulus_GPa": null, "shear_modulus_GPa": null, "young_modulus_GPa": null, "poisson_ratio": null, "elastically_stable": null, "elastic_constants_GPa": null, "density_g_per_cm3": 6.27}, "ground_state": {"method": "r²SCAN", "program": "dft", "energy_above_hull_meV_per_atom": 0, "magnetic_order": "none"}, "notes_on_the_results": {"notes": ["A strain of about 1% moves atoms by up to 0.23 Å, too far for the stresses to be taken as linear in it, so there are no reliable elastic constants. The crystal is very soft along that motion, or unstable. Atoms of the site Cu move furthest, one of them roughly along a, under the strain ε₂ = −1%, ε₅ = +1.5% (x along a and y in the plane of a and b).", "A linear fit to the stresses all the same gives, in GPa, C₁₁ = 102, C₁₂ = 27.8, C₁₃ = 40.6, C₃₃ = 57.9, C₄₄ = −24.0, C₆₆ = 19.2 (atoms relaxed under strains of about 1%, x along a and y in the plane of a and b). By those the crystal would be mechanically unstable. These numbers may be far off, and don't count as results."]}, "run_times": {"this_property": ["r²SCAN relaxation in a fixed cell for the elastic constants, 2 runs (8 atoms, 100 k-points, 6 steps): 14 s each on 16 vCPUs (AMD EPYC).", "r²SCAN relaxation in a fixed cell for the elastic constants, 2 runs (8 atoms, 100 k-points, 3 steps): 16 to 17 s each on 4 vCPUs (AMD EPYC).", "Together these used 9.7 vCPU-minutes."]}}